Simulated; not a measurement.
{"formula": "Pt5Cu2In", "space_group": "Pbam", "property": "relaxed structure and formation energy", "method": {"name": "r²SCAN", "program": "our DFT code", "known_error": "On alloys and other crystals with few anions or none in our tests, it missed measured formation enthalpies by 0.05 eV per atom and volumes by 1.5% on average. Its competing phases and elements may have used any of our builds. Put on one zero, their energies agreed within 0.13 meV per atom in nine of ten, but about one magnetic run in fifty ended in another state."}, "notes": ["A learned potential took the relaxation's first steps, and DFT finished it. No distortion of lower symmetry was looked for, except any that an order of spins or orbitals brings, so the crystal may be unstable against one.", "The values with spin–orbit coupling rest on a further run, with no atom moved. All the others leave it out. In our tests on six compounds, our DFT code and VASP differed by 0.01 eV per atom on average in the coupling's effect on the formation energy.", "The hull is built from a list of measured and predicted phases of these elements, in the same method. Most of those were relaxed by a learned potential and then loosely by DFT, which in a few left the potential's cell as it was.", "In our tests the cohesive energies of 22 transition metals missed by 0.4 eV per atom on average, and a compound carries its elements' errors in proportion.", "The states at the Fermi level are averaged over about 0.1 eV.", "A label such as Pt1 counts that element's sites, in the structure's order.", "The formation energy is relative to fcc Pt, fcc Cu and tetragonal In.", "Our list of phases has no other structure of this formula, so none was compared."], "structure": {"cell": {"a": 5.506, "b": 11.004, "c": 3.948}, "sites": [["Pt", "2a", 0, 0, 0], ["Pt", "4g", 0.0064, 0.2513, 0], ["Pt", "4h", 0.2457, 0.6237, 0.5], ["Cu", "4h", 0.234, 0.8691, 0.5], ["In", "2c", 0, 0.5, 0]], "relaxed_in": "r²SCAN", "before_relaxation": {"source": "a calculated one from the Alexandria database", "space_group": "Pbam", "cell": {"a": 5.576, "b": 11.065, "c": 3.991}, "sites": [["Pt", "2a", 0, 0, 0], ["Pt", "4g", 0.0073, 0.2515, 0], ["Pt", "4h", 0.2459, 0.6241, 0.5], ["Cu", "4h", 0.2333, 0.8694, 0.5], ["In", "2c", 0, 0.5, 0]]}}, "values": {"formation_energy_eV_per_atom": -0.264, "energy_above_hull_meV_per_atom": 45, "cohesive_energy_eV_per_atom": 5.09, "band_gap_eV": 0.0, "states_at_fermi_level_per_eV_per_atom": 0.52, "unenhanced_sommerfeld_coefficient_mJ_per_K2_per_mol_of_atoms": 1.23, "density_g_per_cm3": 16.9, "volume_Å3_per_atom": 14.95, "magnetic_order": "none", "formation_energy_with_spin_orbit_eV_per_atom": -0.241, "band_gap_with_spin_orbit_eV": 0.0, "states_at_fermi_level_with_spin_orbit_per_eV_per_atom": 0.55, "dimensions_of_bonding": 3, "is_polar": false, "nearest_neighbours_Å": {"Pt–Cu": 2.69, "Pt–In": 2.74}, "neighbours": {"Pt1": "2 In at 2.75 Å, 4 Cu at 2.76 Å and 6 Pt (2 at 2.77 and 4 at 2.78 Å) [cuboctahedron]", "Pt2": "4 Cu (2 at 2.72 and 2 at 2.76 Å), 1 In at 2.74 Å and 7 Pt (2 at 2.75, 1 at 2.77 and 4 at 2.78 Å) [cuboctahedron]", "Pt3": "4 Cu at 2.69 to 2.82 Å, 2 In at 2.75 Å and 6 Pt at 2.78 Å [cuboctahedron]", "Cu": "10 Pt at 2.69 to 2.82 Å and 2 In at 2.85 Å [cuboctahedron]", "In": "8 Pt (2 at 2.74 and 6 at 2.75 Å) and 4 Cu at 2.85 Å [cuboctahedron]"}, "shortest_distances_of_other_pairs_Å": {"Cu–Cu": 3.8, "In–In": 3.95}, "lowest_mixture_of_other_formulas": [{"formula": "PtCu", "space_group": "R-3m", "share_of_atoms": 0.5, "formation_energy_eV_per_atom": -0.184, "structure_is_from": "the Materials Project"}, {"formula": "Pt3In", "space_group": "Pm-3m", "share_of_atoms": 0.5, "formation_energy_eV_per_atom": -0.433, "structure_is_from": "the Materials Project"}], "energy_above_that_mixture_meV_per_atom": 45}, "notes_on_the_results": {"notes": ["No lower state came from starting with parallel spins."]}, "run_times": {"relaxation_and_ground_state": ["The learned potential PET-MAD, first guess at the structure, which DFT may not use (16 atoms): 14 s on 4 vCPUs (AMD EPYC).", "Our DFT code, r²SCAN single point, 2 runs (16 atoms): 31 s (140 k-points, light settings) and 34 s (48 k-points, spin-polarised) on 4 vCPUs (Intel Xeon).", "Our DFT code, r²SCAN single point, 3 runs (16 atoms): from 13 s to 18 s (both of those: 140 k-points, spin-polarised, light settings) on 16 vCPUs, summing to 48 s.", "Our DFT code, r²SCAN relaxation (16 atoms, 180 k-points, 5 steps): 20 s on 16 vCPUs (Intel Xeon).", "Our DFT code, r²SCAN single point with band energies (16 atoms, 180 k-points, bands at 179 k-points): 29 s on 16 vCPUs (Intel Xeon).", "Our DFT code, r²SCAN single point with density of states (16 atoms, 108 k-points, 864-point k-mesh for the density of states): 24 s on 16 vCPUs (Intel Xeon).", "Our DFT code, r²SCAN+SOC single point with density of states (16 atoms, 108 k-points, 864-point k-mesh for the density of states): 1.7 min on 16 vCPUs (Intel Xeon).", "Together these used 65 vCPU-minutes."]}}